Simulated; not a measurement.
{"formula": "LiPTeO5", "space_group": "P-1", "property": "electric field gradients and quadrupole couplings", "method": {"name": "r²SCAN", "program": "dft", "known_error": "In our tests on 74 crystals, 83 quadrupole couplings of various elements lay typically 10% from the measured ones, and within 25% four times in five, though small ones can be far off."}, "notes": ["The gradients are for atoms at rest. Vzz is the tensor's principal value of largest size. A coupling is the size of eQVzz/h, for the isotope's tabulated quadrupole moment Q (Stone, IAEA, INDC(NDS)-0833, 2021). A site's number counts its element's sites in the structure's order.", "Spin–orbit coupling is left out, which can move the gradients at and beside Te. In our tests it moved some heavy elements' by next to nothing, and Bi's in Bi₂Se₃ by over half.", "The remaining notes are on the crystal's structure and ground state.", "The gap in r²SCAN is typically 20 to 30% too narrow, by our tests."], "caution": "The crystal's structure or ground state is in some doubt; see the notes after the results.", "structure": {"cell": {"a": 5.225, "b": 6.551, "c": 7.081, "alpha": 101.68, "beta": 108.05, "gamma": 111.32}, "sites": [["Li", "2i", 0.1404, 0.3969, 0.1142], ["P", "2i", 0.2035, 0.3683, 0.6993], ["Te", "2i", 0.4243, 0.9432, 0.7565], ["O", "2i", 0.0094, 0.6322, 0.198], ["O", "2i", 0.0376, 0.2393, 0.4551], ["O", "2i", 0.2266, 0.8944, 0.9436], ["O", "2i", 0.4048, 0.2578, 0.7955], ["O", "2i", 0.4458, 0.6184, 0.7436]], "relaxed_in": "r²SCAN", "starting_structure": "a guess, made by putting other elements into another crystal's structure, and relaxing or resizing it with learned potentials"}, "values": {"sites": {"Li": {"Vzz_1e21_V_per_m2": -0.048, "asymmetry": 0.7, "Vzz_axis": "at 15° to its shortest bond (to O)", "isotope": "7Li", "quadrupole_coupling_size_MHz": 0.046, "highest_NQR_line_MHz": 0.025}, "P": {"Vzz_1e21_V_per_m2": -2.93, "asymmetry": 0.41}, "Te": {"Vzz_1e21_V_per_m2": -54.9, "asymmetry": 0.22}, "O1": {"Vzz_1e21_V_per_m2": 7.91, "asymmetry": 0.1, "isotope": "17O", "quadrupole_coupling_size_MHz": 4.9, "highest_NQR_line_MHz": 1.47}, "O2": {"Vzz_1e21_V_per_m2": 10.7, "asymmetry": 0.31, "isotope": "17O", "quadrupole_coupling_size_MHz": 6.61, "highest_NQR_line_MHz": 1.95}, "O3": {"Vzz_1e21_V_per_m2": 12.0, "asymmetry": 0.68, "isotope": "17O", "quadrupole_coupling_size_MHz": 7.45, "highest_NQR_line_MHz": 2.08}, "O4": {"Vzz_1e21_V_per_m2": 11.7, "asymmetry": 0.39, "isotope": "17O", "quadrupole_coupling_size_MHz": 7.21, "highest_NQR_line_MHz": 2.11}, "O5": {"Vzz_1e21_V_per_m2": 10.1, "asymmetry": 0.67, "isotope": "17O", "quadrupole_coupling_size_MHz": 6.23, "highest_NQR_line_MHz": 1.74}}}, "ground_state": {"method": "r²SCAN", "program": "dft", "energy_above_hull_meV_per_atom": 0, "magnetic_order": "none"}, "notes_on_the_results": {"notes": ["The remaining notes are on the crystal's structure and ground state.", "Learned potentials relaxed some other structures of this formula and put them higher, and DFT didn't calculate them, so one may still be lower."]}, "run_times": {"this_property": ["r²SCAN single point with electric field gradients (16 atoms, 210 k-points): 12 s on 16 vCPUs (Intel Xeon)."]}}